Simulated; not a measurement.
{"formula": "K2MgS2", "space_group": "Ibam", "property": "orbital make-up of the electronic states", "method": {"name": "r²SCAN+rVV10, with Löwdin's projections of the states", "program": "our DFT code", "known_error": "In our tests on 61 crystals, our DFT code and VASP agreed within 0.05 eV on a centre and 1 point on a share nine times in ten, but another choice of orbitals often changes a share by 10 to 60% of itself, and typically moves a centre by 0.1 eV, or by 0.3 for an early metal's d and 0.7 for a metal's p."}, "notes": ["Our DFT code projects the states on free atoms' orbitals, made orthogonal by Löwdin's method, and our own script averages over energy, so counts and shares are approximate.", "A shell's centre is the mean energy of the middle 80% of its filled states, over all its element's atoms, and its marks are the means around their 10% and 90% points. Its count includes its share of the bonds, so a formally empty shell has one too.", "Energies are from the valence-band top, and states are counted down to −17 eV. A shell may have gaps between its marks, so its centre is a mean and needn't be a level. Weight in a distant band can pull a mark far out, and the centre too.", "The shares of the highest filled and the lowest empty state are means over any states that are degenerate with them. Those within 0.3 eV can differ, since a flatter band nearby can outweigh that state.", "The remaining notes are on the crystal's structure and ground state.", "The gap in r²SCAN+rVV10 is typically 20 to 30% too narrow, by our tests."], "caution": "Some of these results are doubtful; see the notes after them.", "values": {"filled_shells": {"K 3p": {"electrons_per_atom": 6.0, "centre_eV": -13.03, "lower_mark_eV": -13.2, "upper_mark_eV": -12.9}, "S 3p": {"electrons_per_atom": 5.4, "centre_eV": -1.04, "lower_mark_eV": -2.4, "upper_mark_eV": -0.3}}, "shares_within_0.3_eV_of_the_valence_band_top_percent": {"S 3p": 97, "the rest": 3}, "shares_within_0.3_eV_of_the_conduction_band_bottom_percent": {"S 3p": 3, "the rest": 97}, "shares_of_the_highest_filled_state_percent": {"S 3p": 98, "the rest": 2}, "shares_of_the_lowest_empty_state_percent": {"the rest": 100}}, "structure": {"cell": {"a": 6.902, "b": 12.542, "c": 6.259}, "sites": [["K", "8j", 0.1518, 0.3519, 0], ["Mg", "4a", 0, 0, 0.25], ["S", "8j", 0.1974, 0.1037, 0]], "relaxed_in": "r²SCAN+rVV10", "starting_structure": "a calculated one, made by putting other elements into a structure from the Materials Project or the Crystallography Open Database and relaxing it with the learned potential PET-OMat"}, "ground_state": {"method": "r²SCAN+rVV10", "program": "our DFT code", "energy_above_hull_meV_per_atom": 0, "magnetic_order": "none"}, "notes_on_the_results": {"notes": ["The highest energy at which K 3p holds most of the states is −12.89 eV, and the next band begins 1.55 eV above that.", "The rest of the states lies in shells that aren't named, such as most elements' outer s, or in no orbital, as between the atoms. At the conduction-band bottom it is so large that the named shells are a poor description. Most metals' empty p shells aren't projected on, so their neighbours' counts and shares take in part of that weight."]}, "run_times": {"this_property": ["Our DFT code, r²SCAN+rVV10 single point with density of states (10 atoms, 5×5×5 k-mesh, 10×10×10 k-mesh for the density of states): 26 s on 16 vCPUs (Intel Xeon)."]}}